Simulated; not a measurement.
{"formula": "PbHBrF2", "space_group": "P2_1/m", "property": "electric field gradients and quadrupole couplings", "method": {"name": "r²SCAN", "program": "dft", "known_error": "In our tests on 74 crystals, 83 quadrupole couplings of various elements lay typically 10% from the measured ones, and within 25% four times in five, though small ones can be far off."}, "notes": ["The gradients are for atoms at rest. Vzz is the tensor's principal value of largest size. A coupling is the size of eQVzz/h, for the isotope's tabulated quadrupole moment Q (Stone, IAEA, INDC(NDS)-0833, 2021). A site's number counts its element's sites in the structure's order.", "Spin–orbit coupling is left out, which can move the gradients at and beside Pb. In our tests it moved some heavy elements' by next to nothing, and Bi's in Bi₂Se₃ by over half.", "We haven't compared a gradient at Pb with measurement, so the known error doesn't cover it.", "Our tests had no ²H.", "The remaining notes are on the crystal's structure and ground state.", "Without spin–orbit coupling, the gap in r²SCAN of a halide of Tl or Pb is typically about 10% too narrow.", "With spin–orbit coupling a gap in r²SCAN is usually too narrow, so it needn't be nearer the real one than the gap without."], "caution": "Some of these results are doubtful; see the notes after them.", "structure": {"cell": {"a": 5.435, "b": 4.278, "c": 7.426, "beta": 103.85}, "sites": [["Pb", "2e", 0.1455, 0.25, 0.2394], ["H", "2e", 0.3832, 0.25, 0.8816], ["Br", "2e", 0.7262, 0.25, 0.4374], ["F", "2e", 0.1125, 0.25, 0.8886], ["F", "2e", 0.5659, 0.25, 0.8885]], "relaxed_in": "r²SCAN", "starting_structure": "a calculated one from the Alexandria database"}, "values": {"sites": {"Pb": {"Vzz_1e21_V_per_m2": -9.07, "asymmetry": 0.99}, "H": {"Vzz_1e21_V_per_m2": 2.5, "asymmetry": 0.0, "isotope": "2H", "quadrupole_coupling_size_MHz": 0.172, "highest_NQR_line_MHz": 0.129}, "Br": {"Vzz_1e21_V_per_m2": -7.68, "asymmetry": 0.72, "Vzz_axis": "along b", "isotope": "79Br", "quadrupole_coupling_size_MHz": 57.3, "highest_NQR_line_MHz": 31.1}, "F1": {"Vzz_1e21_V_per_m2": 2.31, "asymmetry": 0.44}, "F2": {"Vzz_1e21_V_per_m2": 19.5, "asymmetry": 0.07}}}, "ground_state": {"method": "r²SCAN", "program": "dft", "energy_above_hull_meV_per_atom": 19, "magnetic_order": "none"}, "notes_on_the_results": {"notes": ["By Löwdin's projections, Br's p orbital along the axis of Vzz holds 1.85 electrons, and the two across it 1.77 each on average. These counts move charge from anions to cations, so they compare only between sites with like neighbours, and to about 0.03 electron. In our tests an imbalance of under 0.2 electron followed the gradient poorly.", "Where the asymmetry is near 1, Vzz's sign and axis say little."]}, "run_times": {"this_property": ["r²SCAN single point with electric field gradients (10 atoms, 240 k-points): 27 s on 4 vCPUs (Intel Xeon).", "r²SCAN single point (10 atoms, 240 k-points): 25 s on 4 vCPUs (Intel Xeon).", "Together these used 3.5 vCPU-minutes."]}}